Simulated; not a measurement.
{"formula": "MgAl2O4", "space_group": "Fd-3m", "property": "the elastic constants, and the bulk, shear and Young's moduli", "method": {"name": "small strains, starting from the crystal as relaxed in revTPSS", "program": "VASP 6.6.1", "run_in": "revTPSS", "as_run": ["VASP strained the relaxed crystal, in revTPSS."], "in_general": "The cell is strained slightly along each independent direction, its atoms are relaxed, and the elastic constants are read from the stresses, in the ground state's own method and magnetic order. The moduli are Hill's means for a dense polycrystal at 0 K. They say how a perfect crystal gives at first, and nothing of when it yields or breaks. Our DFT code, VASP or ABINIT gives the forces and stresses, and our own scripts fit the constants to them. Outside our DFT code they also relax the atoms, and they correct VASP's stress for its cutoff."}, "notes": ["VASP strained the relaxed crystal, in revTPSS."], "values": {"bulk_modulus_in_GPa": 190, "shear_modulus_in_GPa": 99, "Young's_modulus_in_GPa": 252}, "structure": {"origin_choice": 2, "cell": {"a": 8.124}, "sites": [["Mg", "8a", 0.125, 0.125, 0.125], ["Al", "16d", 0.5, 0.5, 0.5], ["O", "32e", 0.2635, 0.2635, 0.2635]], "relaxed_in": "revTPSS", "starting_structure": "a measured one from the Crystallography Open Database"}, "notes_on_the_results": {"notes": ["Elastic constants in GPa (atoms relaxed under strains of about 1%): C₁₁ = 265, C₁₂ = 152, C₄₄ = 143.", "A polycrystal, by Hill's mean: bulk modulus 190 GPa, shear modulus 98.6 GPa, Young's modulus 252 GPa, Poisson's ratio 0.28."]}, "run_times": {"this_calculation": ["The learned potential PET-OMat, finite-difference Hessian to precondition DFT's relaxation, 3 runs (14 atoms): 13 to 21 s each on 4 vCPUs (AMD EPYC), summing to 53 s.", "VASP, revTPSS relaxation in a fixed cell for the elastic constants, 2 runs (14 atoms, 5×5×5 k-mesh, 3 steps): 95 s to 2.2 min each on 16 vCPUs (AMD EPYC).", "VASP, revTPSS relaxation in a fixed cell for the elastic constants (14 atoms, 5×5×5 k-mesh, 2 steps): 2.1 min on 4 vCPUs (AMD EPYC).", "Together these used 72 vCPU-minutes."]}}